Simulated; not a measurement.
{"formula": "Li3Sb11S18", "space_group": "P1", "property": "relaxed structure and formation energy", "method": {"name": "r²SCAN+rVV10", "program": "dft"}, "notes": ["The values with spin–orbit coupling rest on a further run, with no atom moved. All the others leave it out.", "The hull is built from a list of measured and predicted phases of these elements, in the same method. Most of those were relaxed by a learned potential and then loosely by DFT, which in a few left the potential's cell as it was.", "A label such as Li1 counts that element's sites, in the structure's order.", "The formation energy is relative to bcc Li, rhombohedral Sb and orthorhombic S₈.", "Our list of phases has no other structure of this formula, so none was compared.", "The relaxed crystal is itself among the listed phases, one from the Materials Project.", "The gap in r²SCAN+rVV10 is typically 20 to 30% too narrow, by our tests."], "structure": {"cell": {"a": 6.736, "b": 8.086, "c": 15.39, "alpha": 105.33, "beta": 91.03, "gamma": 107.89}, "sites": [["Li", "1a", 0, 0, 0], ["Li", "1a", 0.0139, 0.4531, 0.0026], ["Li", "1a", 0.885, 0.7786, 0.6982], ["Sb", "1a", 0.1183, 0.6436, 0.3146], ["Sb", "1a", 0.1352, 0.1169, 0.3123], ["Sb", "1a", 0.293, 0.0791, 0.5755], ["Sb", "1a", 0.3006, 0.5617, 0.5869], ["Sb", "1a", 0.4607, 0.8832, 0.1266], ["Sb", "1a", 0.5059, 0.3884, 0.1074], ["Sb", "1a", 0.515, 0.5534, 0.8926], ["Sb", "1a", 0.5404, 0.0271, 0.8816], ["Sb", "1a", 0.7052, 0.351, 0.4234], ["Sb", "1a", 0.7083, 0.839, 0.4638], ["Sb", "1a", 0.8967, 0.2664, 0.6987], ["S", "1a", 0.0201, 0.1717, 0.5082], ["S", "1a", 0.1384, 0.5882, 0.7346], ["S", "1a", 0.1539, 0.1115, 0.7261], ["S", "1a", 0.2014, 0.0579, 0.1475], ["S", "1a", 0.2102, 0.5923, 0.155], ["S", "1a", 0.2734, 0.2606, 0.967], ["S", "1a", 0.286, 0.7454, 0.9686], ["S", "1a", 0.437, 0.0274, 0.3556], ["S", "1a", 0.4532, 0.4945, 0.3892], ["S", "1a", 0.5469, 0.4087, 0.6209], ["S", "1a", 0.5779, 0.8643, 0.635], ["S", "1a", 0.7132, 0.1631, 0.0393], ["S", "1a", 0.7259, 0.6417, 0.041], ["S", "1a", 0.7814, 0.8325, 0.8574], ["S", "1a", 0.801, 0.3165, 0.8558], ["S", "1a", 0.8484, 0.3386, 0.2706], ["S", "1a", 0.8623, 0.7995, 0.2881], ["S", "1a", 0.9664, 0.7137, 0.5091]], "relaxed_in": "r²SCAN+rVV10", "before_relaxation": {"source": "a calculated one from the Alexandria database", "space_group": "P1", "cell": {"a": 6.946, "b": 8.069, "c": 15.584, "alpha": 104.35, "beta": 90.38, "gamma": 107.57}, "sites": [["Li", "1a", 0, 0, 0], ["Li", "1a", 0.0125, 0.4582, 0.0033], ["Li", "1a", 0.8735, 0.7979, 0.6982], ["Sb", "1a", 0.1094, 0.6537, 0.3155], ["Sb", "1a", 0.1377, 0.1329, 0.3144], ["Sb", "1a", 0.2701, 0.089, 0.5742], ["Sb", "1a", 0.2915, 0.5737, 0.583], ["Sb", "1a", 0.4532, 0.884, 0.1246], ["Sb", "1a", 0.4901, 0.3882, 0.109], ["Sb", "1a", 0.5181, 0.5646, 0.8962], ["Sb", "1a", 0.5432, 0.0427, 0.8874], ["Sb", "1a", 0.6909, 0.364, 0.4268], ["Sb", "1a", 0.7067, 0.8529, 0.4633], ["Sb", "1a", 0.8862, 0.2843, 0.699], ["S", "1a", 0.008, 0.193, 0.5085], ["S", "1a", 0.126, 0.6024, 0.73], ["S", "1a", 0.1312, 0.1217, 0.7247], ["S", "1a", 0.2022, 0.0691, 0.1485], ["S", "1a", 0.2026, 0.5949, 0.1552], ["S", "1a", 0.2725, 0.2697, 0.9691], ["S", "1a", 0.2858, 0.7593, 0.9698], ["S", "1a", 0.4262, 0.0384, 0.3635], ["S", "1a", 0.4498, 0.5161, 0.3912], ["S", "1a", 0.5276, 0.4127, 0.6174], ["S", "1a", 0.5676, 0.8777, 0.6282], ["S", "1a", 0.709, 0.1726, 0.0417], ["S", "1a", 0.7128, 0.6527, 0.0432], ["S", "1a", 0.7784, 0.846, 0.8591], ["S", "1a", 0.798, 0.3363, 0.8584], ["S", "1a", 0.8425, 0.3508, 0.2758], ["S", "1a", 0.8689, 0.8204, 0.2889], ["S", "1a", 0.9569, 0.7199, 0.5075]]}}, "values": {"formation_energy_eV_per_atom": -0.494, "energy_above_hull_meV_per_atom": 3, "cohesive_energy_eV_per_atom": 3.34, "band_gap_eV": 1.32, "gap_is_direct": false, "least_direct_gap_eV": 1.4, "density_g_per_cm3": 4.21, "volume_Å3_per_atom": 23.9, "magnetic_order": "none", "formation_energy_with_spin_orbit_eV_per_atom": -0.485, "band_gap_with_spin_orbit_eV": 1.27, "least_direct_gap_with_spin_orbit_eV": 1.34, "dimensions_of_bonding": 3, "is_polar": true, "nearest_neighbours_Å": {"Li–S": 2.43, "Sb–S": 2.43}, "neighbours": {"Li1": "6 S (4 at 2.43 to 2.65 and 2 at 3.15 to 3.18 Å) [LiS₆ octahedron, uneven bonds, angles 73 to 105°]", "Li2": "6 S at 2.44 to 2.80 Å [LiS₆ octahedron, uneven bonds, angles 80 to 99°]", "Li3": "6 S at 2.52 to 3.06 Å [LiS₆ octahedron, uneven bonds, angles 77 to 103°]", "Sb1, Sb2, Sb4 and Sb11": "6 S (3 at 2.47 to 2.58 and 3 at 3.03 to 3.26 Å)", "Sb3, Sb5, Sb7 and Sb8": "5 S (3 at 2.48 to 2.61 and 2 at 2.95 to 3.22 Å) [more S from 3.43 Å]", "Sb6 and Sb10": "5 S at 2.43 to 3.05 Å [more S from 3.37 Å]", "Sb9": "6 S (4 at 2.45 to 2.85 and 2 at 3.20 to 3.33 Å)", "S1": "6 Sb at 2.49 to 3.33 Å", "S2 and S3": "2 Sb at 2.49 to 2.53 Å and 1 Li at 2.66 to 2.76 Å", "S4, S5 and S15": "1 Li at 2.44 to 2.48 Å and 3 Sb (2 at 2.47 to 2.59 and 1 at 2.94 to 3.07 Å)", "S6": "3 Sb (1 at 2.43, 1 at 2.95 and 1 at 3.06 Å) and 2 Li at 2.51 and 2.65 Å", "S7 and S13": "3 Sb (2 at 2.48 to 2.59 and 1 at 3.04 to 3.10 Å) and 2 Li (1 at 2.69 to 2.80 and 1 at 3.15 to 3.18 Å)", "S8 and S16": "3 Sb (2 at 2.48 to 2.60 and 1 at 3.08 to 3.17 Å, the nearest two 98° apart)", "S9": "5 Sb (2 at 2.45 to 2.71 and 3 at 3.05 to 3.19 Å, the nearest two 96° apart)", "S10": "4 Sb (2 at 2.48 to 2.59 and 2 at 3.20 to 3.26 Å, the nearest two 99° apart) and 1 Li at 3.06 Å", "S11": "4 Sb (2 at 2.49 to 2.77 and 2 at 3.18 to 3.22 Å) and 1 Li at 2.62 Å", "S12": "3 Sb (1 at 2.48, 1 at 2.64 and 1 at 3.02 Å) and 2 Li at 2.65 and 2.78 Å", "S14": "2 Li at 2.43 and 2.52 Å and 2 Sb at 2.56 and 2.61 Å", "S17": "3 Sb (1 at 2.51, 1 at 2.58 and 1 at 2.89 Å)", "S18": "5 Sb (1 at 2.44 and 4 at 2.85 to 3.22 Å) and 1 Li at 2.91 Å"}, "shortest_distances_of_other_pairs_Å": {"Li–Li": 3.63, "Li–Sb": 3.66, "Sb–Sb": 3.76}, "lowest_mixture_of_other_formulas": [{"formula": "Sb2S3", "space_group": "Pnma", "share_of_atoms": 0.625, "formation_energy_eV_per_atom": -0.319, "structure_is_from": "the Materials Project"}, {"formula": "LiSbS2", "space_group": "Pnma", "share_of_atoms": 0.375, "formation_energy_eV_per_atom": -0.792, "structure_is_from": "our own calculations"}], "energy_above_that_mixture_meV_per_atom": 3}, "notes_on_the_results": {"notes": ["DFT reaches this structure both by itself and after a learned potential has taken the relaxation's first steps. No distortion of lower symmetry was looked for, except any that an order of spins or orbitals brings, so the crystal may be unstable against one.", "Through its 6 S, Li1 shares edges with 2 Li and 6 Sb, and corners with 1 Li (Li–S–Li 129°) and 5 Sb. Through its 6 S, Li2 shares edges with 2 Li and 6 Sb, and corners with 6 Sb. Through its 6 S, Li3 shares edges with 7 Sb, and corners with 1 Li (Li–S–Li 129°) and 5 Sb. Through its 5 to 6 S, each Sb shares edges with 0 to 3 Li and 4 to 8 Sb, and corners with 0 to 3 Li and 1 to 6 Sb (Sb–S–Sb 84 to 175°).", "No moments survive from a start with parallel spins.", "The band gap is indirect, from a point near k = (0.24, 0.31, −0.49) to the zone-boundary point k = (0.5, −0.5, 0). The least direct gap lies at a point near k = (0.33, 0.28, −0.6). Here k is in the reciprocal axes of the conventional cell."], "on_the_method": {"known_error": "On compounds with a large volume per atom in our tests, it missed measured formation enthalpies by 0.06 eV per atom and volumes by 1.7% on average. Its competing phases and elements may have used any of our builds. Put on one zero, their energies agreed within 0.13 meV per atom in nine of ten, but about one magnetic run in fifty ended in another state."}}, "run_times": {"relaxation_and_ground_state": ["The learned potential PET-MAD, first guess at the structure, which DFT may not use (32 atoms): 15 s on 4 vCPUs (AMD EPYC).", "r²SCAN+rVV10 single point, 4 runs (32 atoms): from 28 s to 46 s (both of those: 18 k-points, spin-polarised) on 16 vCPUs (Intel Xeon), summing to 2.4 min.", "r²SCAN+rVV10 relaxation, 2 runs (32 atoms): 33 s (12 k-points, 7 steps) and 57 s (18 k-points, 10 steps) on 16 vCPUs (Intel Xeon).", "r²SCAN+rVV10 single point with band energies, 3 runs (32 atoms, 18 k-points): from 55 s (bands at 30 k-points) to 92 s (bands at 60 k-points) on 16 vCPUs (Intel Xeon), summing to 3.9 min.", "r²SCAN+rVV10+SOC single point with band energies (32 atoms, 12 k-points, bands at 15 k-points): 92 s on 16 vCPUs (Intel Xeon).", "Together these used 2.5 vCPU-hours."]}}